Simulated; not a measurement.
{"formula": "Ca3Ni2P3", "space_group": "Cmcm", "property": "Bader charges", "method": {"name": "r²SCAN, with Bader's analysis of the density", "program": "our DFT code", "known_error": "In our tests on over 100 crystals, our DFT code's and VASP's mean charges of an element differed by 0.01 e in the median, and by about 0.3 e at most, in perchlorates, where our DFT code's match a calculation with all the electrons."}, "notes": ["Sites are numbered by element in the order of the structure's list, and are given only where an element's atoms differ by 0.05 e or more.", "A Bader charge is not an oxidation state: in a salt it's usually smaller, and in an alloy it also counts how the atoms share the space.", "Our own script averages the atoms' charges, and gives any maximum of the density on a bond between two like atoms of a non-metal or metalloid to those atoms.", "Electrons between the atoms, as in an electride, count as an atom's unless the density has a maximum there."], "values": {"mean_charges_e": {"Ca": 1.39, "Ni": -0.34, "P": -1.16}, "charges_of_unlike_sites_e": {"Ca1": 1.34, "Ca2": 1.41, "P1": -1.47, "P2": -1.01}, "mean_basin_volumes_Å3": {"Ca": 13.4, "Ni": 16.8, "P": 24.8}}, "structure": {"cell": {"a": 3.92, "b": 10.415, "c": 14.494}, "sites": [["Ca", "4c", 0, 0.0505, 0.25], ["Ca", "8f", 0, 0.3491, 0.0943], ["Ni", "8f", 0, 0.3665, 0.6187], ["P", "4c", 0, 0.7564, 0.25], ["P", "8f", 0, 0.0751, 0.0573]], "relaxed_in": "r²SCAN", "starting_structure": "a calculated one from the Alexandria database"}, "ground_state": {"method": "r²SCAN", "program": "our DFT code", "energy_above_hull_meV_per_atom": 63, "magnetic_order": "none"}, "run_times": {"this_property": ["Our DFT code, r²SCAN single point with Bader charges (16 atoms, 300 k-points): 20 s on 16 vCPUs (AMD EPYC)."]}}